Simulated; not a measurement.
{"formula": "Cr2Mo3O12", "space_group": "Pbcn", "property": "orbital make-up of the electronic states", "method": {"name": "r²SCAN+U (U = 1 eV on Cr and 2.7 eV on Mo), with Löwdin's projections of the states", "program": "our DFT code", "known_error": "In our tests on eleven compounds of Cr to Ni, VASP's U, which acts on other orbitals than our DFT code's, gave the d states 1 to 9 points more of the valence edge, in one made the lowest empty state another band's, and moved the d states' centre up by up to 0.4 eV and the anion's p down by up to 0.6 in the five where those were compared, while another choice of orbitals often changes a share by 10 to 60% of itself."}, "notes": ["Our DFT code projects the states on free atoms' orbitals, made orthogonal by Löwdin's method, and our own script averages over energy, so counts and shares are approximate.", "A shell's centre is the mean energy of the middle 80% of its filled states, over all its element's atoms, and its marks are the means around their 10% and 90% points. Its count includes its share of the bonds, so a formally empty shell has one too.", "What a shell has below the lowest energy that is counted, as in the 2s bands of N, O and F, is left out, so its count can be short.", "Energies are from the valence-band top, and states are counted down to −12 eV. A shell may have gaps between its marks, so its centre is a mean and needn't be a level. Weight in a distant band can pull a mark far out, and the centre too.", "The U lowers the filled states of the shell that it acts on and raises the empty ones, so these figures depend on its size.", "The shares of the highest filled and the lowest empty state are means over any states that are degenerate with them. Those within 0.3 eV can differ, since a flatter band nearby can outweigh that state.", "The rest of the states lies in shells that aren't named, such as most elements' outer s, or in no orbital, as between the atoms. Most metals' empty p shells aren't projected on, so their neighbours' counts and shares take in part of that weight.", "The remaining notes are on the crystal's structure and ground state.", "In our tests on oxides, the gap in r²SCAN with a U missed measured ones by 0.5 eV on average, and was about as often too wide as too narrow.", "r²SCAN+U can choose the wrong magnetic order, or give one to a crystal that really has none."], "structure": {"cell": {"a": 12.721, "b": 9.224, "c": 9.3}, "sites": [["Cr", "8d", 0.1192, 0.2501, 0.0367], ["Mo", "4c", 0, 0.5233, 0.25], ["Mo", "8d", 0.1457, 0.1, 0.3779], ["O", "8d", 0.0223, 0.1759, 0.4192], ["O", "8d", 0.0604, 0.3688, 0.8822], ["O", "8d", 0.0969, 0.4112, 0.1719], ["O", "8d", 0.1412, 0.0895, 0.9032], ["O", "8d", 0.1755, 0.1331, 0.1953], ["O", "8d", 0.2411, 0.1771, 0.4917]], "relaxed_in": "r²SCAN+U (U = 1 eV on Cr and 2.7 eV on Mo)", "starting_structure": "a calculated one from the Materials Project"}, "values": {"filled_shells": {"Cr 3d": {"electrons_per_atom": 4.0, "centre_eV": -2.14, "lower_mark_eV": -5.1, "upper_mark_eV": -0.1}, "Mo 4d": {"electrons_per_atom": 3.4, "centre_eV": -4.57, "lower_mark_eV": -5.5, "upper_mark_eV": -2.7}, "O 2p": {"electrons_per_atom": 4.8, "centre_eV": -3.01, "lower_mark_eV": -5.3, "upper_mark_eV": -1.1}}, "shares_within_0.3_eV_of_the_valence_band_top_percent": {"Cr 3d": 55, "O 2p": 38, "Mo 4d": 4, "the rest": 3}, "shares_within_0.3_eV_of_the_conduction_band_bottom_percent": {"Cr 3d": 39, "Mo 4d": 33, "O 2p": 17, "the rest": 10}, "shares_of_the_highest_filled_state_percent": {"Cr 3d": 54, "O 2p": 41, "Mo 4d": 2, "the rest": 3}, "shares_of_the_lowest_empty_state_percent": {"Cr 3d": 37, "Mo 4d": 36, "O 2p": 18, "the rest": 9}}, "ground_state": {"method": "r²SCAN+U", "program": "our DFT code", "energy_above_hull_meV_per_atom": 0, "magnetic_order": "antiferromagnetic"}, "run_times": {"this_property": ["Our DFT code, r²SCAN+U single point with density of states (68 atoms, 3×3×3 k-mesh, 180-point k-mesh for the density of states, spin-polarised): 30 min on 16 vCPUs (AMD EPYC)."]}}